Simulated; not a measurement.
{"formula": "Cu3MnSe4", "space_group": "I-42m", "property": "magnetocrystalline anisotropy and orbital moments", "method": {"name": "r²SCAN with spin–orbit coupling, in the projected form, by second variation, summed by tetrahedra", "program": "dft", "known_error": "On 20 ferromagnetic metals in our tests, given their measured structures and orders, it had the measured easy direction for 16 and the anisotropy constant within a factor of two for 10, but another order can reverse its sign. r²SCAN has no unique form for spins that can tilt. On 60 random magnets with small cells, in the DFT code but with smearing, older PAW data and coarser k-meshes, the spin–orbit part in its multicollinear form, which we trust less, differed from the projected form's by a median of 21%, and had the other sign for 6. In the projected form, second variation came within 10% of self-consistent runs for 56 of the 58 of those that had both."}, "notes": ["The anisotropy is for 0 K, and includes the dipolar energy. We haven't tested the orbital moments against measurements.", "An element's sites are numbered as they come in the structure.", "The remaining notes are on the crystal's structure and ground state.", "Without a U, r²SCAN can turn an insulating sulfide or selenide with moments into a metal, as r²SCAN did GaV₄S₈ in our tests, though most such metals had no gap in HSE06 either.", "r²SCAN can give a metal moments that are too large, or that the real one lacks, and can choose the wrong order."], "values": {"anisotropy_constant_MJ_per_m3": -0.13, "anisotropy_energy_meV_per_magnetic_atom": -0.14, "easy_plane_at_right_angles_to": "c", "direction_is_clear_of_the_k_point_error": true, "spin_magnetisation_T": 0.16, "orbital_moments_μB": {"spins along c": {"Cu1": 0.02, "Cu2": 0.02, "Mn": 0.021, "Se": 0.009}, "spins along a": {"Cu1": 0.021, "Cu2": 0.02, "Mn": 0.021, "Se": 0.008}}}, "structure": {"cell": {"a": 5.515, "c": 11.069}, "sites": [["Cu", "2a", 0, 0, 0], ["Cu", "4d", 0, 0.5, 0.25], ["Mn", "2b", 0, 0, 0.5], ["Se", "8i", 0.2533, 0.2533, 0.3732]], "relaxed_in": "r²SCAN", "starting_structure": "a calculated one from the Open Quantum Materials Database"}, "ground_state": {"method": "r²SCAN", "program": "dft", "energy_above_hull_meV_per_atom": 42, "magnetic_order": "ferrimagnetic"}, "notes_on_the_results": {"notes": ["Spin–orbit coupling is added to the collinear state by second variation. In r²SCAN the spin moments within atomic spheres are Cu1 −0.26, Cu2 −0.25, Mn 3.76, Se −0.16 μB.", "The spins lie in the plane at right angles to c. Along c they cost 0.140 meV per magnetic atom more, so K = −0.133 MJ/m³, to within about 0.042 from the k-points and how they are summed.", "In meV per magnetic atom, the energy along a less that along c is made of −0.139 from spin–orbit coupling in second variation with smearing, +0.004 from removing the smearing and −0.005 from the dipolar fields between the atoms (without a sample's shape). Half the change in each element's spin–orbit energy is Cu +0.000, Mn +0.000, Se −0.136. That splits what two elements cause together equally between them, and would add up to the first part if second order were exact.", "Orbital moments are means over a site's atoms, projected on orthogonalised (Löwdin) atomic orbitals, in second variation, and positive where parallel to the atom's spin.", "The anisotropy field 2|K|/M would be 2.04 T, but no field, magnetic hardness or energy product is given as a value where μ₀M is under 0.2 T.", "The dipolar part is summed over the spin density of the run without spin–orbit coupling. It leaves out each atom's field on itself, taking an atom to be all the points that lie nearest to it.", "In its projected form, r²SCAN sees the spin density only along the direction that is being tested, so a tilt of the spins away from that direction has no exchange field.", "The finest k-mesh has 6,615 points. The directions' energies are summed on it by tetrahedra, which have no smearing but converge more slowly with the k-mesh. The density, the spin and orbital moments and the elements' shares have a Gaussian smearing of 0.1 eV. The PAW data and the cutoff, of 528 eV, are the defaults of the DFT code.", "The remaining notes are on the crystal's structure and ground state.", "Another structure of this formula, one built by analogy with a form of Cu₃VSe₄, in space group P-43m, lies 10 meV per atom below the crystal."]}, "run_times": {"this_property": ["r²SCAN single point (8 atoms, 245 k-points, spin-polarised): 34 s on 4 vCPUs (Intel Xeon).", "NumPy and SciPy, dipolar sum over the spin density: 7 s on 4 vCPUs (Intel Xeon).", "r²SCAN single point with force-theorem magnetic anisotropy, continued from the converged state, 2 runs (8 atoms, 245 k-points, spin-polarised): 8.1 min (1,960-point k-mesh for the non-self-consistent bands) and 17 min (6,615-point k-mesh for the non-self-consistent bands) on 4 vCPUs (Intel Xeon).", "Together these used 1.7 vCPU-hours."]}}